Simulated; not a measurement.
{"formula": "KBaRhF6", "space_group": "F-43m", "property": "spin–orbit splittings at the band edges", "method": {"name": "r²SCAN with spin–orbit coupling", "program": "dft", "known_error": "In our tests on 11 semiconductors with no atom heavier than tellurium, r²SCAN's split-off energies were typically 5% under the measured ones (in Carrier and Wei, arXiv:cond-mat/0403409), while its gaps are usually too narrow, and its spin splittings have had only one test against measurement (Sakano et al., arXiv:1205.3005)."}, "notes": ["The bands, and so the gap, were made self-consistent with spin–orbit coupling, with no atom moved.", "The remaining notes are on the crystal's structure and ground state.", "In our tests on compounds of Rh, Ir, Pd, Pt or Au with oxygen or a halogen, the gap in r²SCAN was typically 30 to 50% narrower than HSE06's, which may itself be too wide."], "structure": {"cell": {"a": 8.145}, "sites": [["K", "4a", 0, 0, 0], ["Ba", "4b", 0.5, 0.5, 0.5], ["Rh", "4c", 0.25, 0.25, 0.25], ["F", "24g", 0.008, 0.25, 0.25]], "relaxed_in": "r²SCAN", "starting_structure": "a calculated one, made by putting other elements into a structure from the Materials Project or the Crystallography Open Database and relaxing it with the learned potential PET-OMat"}, "values": {"r²SCAN_gap_without_the_coupling_eV": 2.77, "r²SCAN_gap_with_the_coupling_eV": 2.68, "valence_top_at": "X", "conduction_bottom_at": "X", "valence_spin_splitting_meV": 0, "valence_spin_splitting_coefficient_α_eV_Å": "under 0.05", "conduction_spin_splitting_meV": 0, "conduction_spin_splitting_coefficient_α_eV_Å": "under 0.05"}, "ground_state": {"method": "r²SCAN", "program": "dft", "energy_above_hull_meV_per_atom": 4, "magnetic_order": "none"}, "notes_on_the_results": {"notes": ["Without the coupling, the valence edge at X has three levels within 276 meV. With it, the second pair of levels there lies 186 meV lower than the first, and the third 415 meV lower. The closest fit to one threefold level has a split-off energy of 232 meV, with the reverse of the coupling's sign in p orbitals. That doesn't count as a value, since unrelated levels can fit an energy so far under their spread by chance.", "Without the coupling, the conduction edge isn't a threefold level that lies clear of the other bands, so it gets no split-off energy.", "Spins at the valence edge: the band's two branches lie within 1 meV of each other. Near X they have no splitting that is linear in k, or one with a coefficient under 0.05 eV Å. The fit gives about 0.010, which is too small to be resolved here.", "Spins at the conduction edge: the band's two branches lie within 1 meV of each other. Near X they have no splitting that is linear in k, or one with a coefficient under 0.05 eV Å."]}, "run_times": {"this_property": ["r²SCAN+SOC single point with band energies (9 atoms, 4×4×4 k-mesh, with a search for the band edges over many further k-points): 23 s on 16 vCPUs (Intel Xeon)."]}}